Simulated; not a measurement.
{"formula": "HfZrO4", "space_group": "P-1", "property": "a dopant's or impurity's charge states, levels and formation energy", "of": {"defect": "Cu on Hf's site"}, "series": ["Guests on Hf's site in HfZrO4 (P-1)", "Cu on Hf's site in different crystals"], "results": {"r²SCAN": {"method": {"name": "r²SCAN supercell at one k-point, searched from several starting structures in PBEsol, corrected for its size, and set against HSE06's band edges, with the energies of the states that are stable or nearly so from a larger supercell of 144 atoms", "program": "VASP 6.6.1 for the supercells and the alignment of the band edges, and our DFT code for the host's permittivities, gap in HSE06 and competing phases, with our own scripts for the search, the relaxations and the size correction", "known_error": "As it's run here, against 45 measured levels of 3d metals on a site (19 in Si or Ge), this method was 0.21 eV off on average, or 17% of the gap (101% at worst), and mostly too high, where guessing mid-gap is 24% off. Any that it didn't find in the gap (8) count as at its edge. That missed our pass mark, since it often mistook the change from one guest to another. As it's run here, 30 levels of 3d metals were 0.19 eV from measured ones on average, or 22% of their mean depth, and mostly too high. Any that it didn't find in the gap (1) count as at its edge. The tests of the method as it's run here weren't blind: the calculation, and our rules for which values count, were refined after results on those cases had been seen, though nothing was fitted to them. With earlier builds and no larger supercell, a blind test passed our mark on 28 levels of Ti to Cu, nearly all in tetrahedral semiconductors, whose depths were 0.18 eV from measured ones on average (21% of the mean depth), though both in gaps of over 3.5 eV were 0.8 eV too high. Formation energies were checked only for 8 interstitial 3d metals in Si, and were 0.43 eV (16%) from measured ones on average, and mostly too low.", "formation_energies": "They are VASP's, all lowered by 0.25 eV, which is our DFT code's difference from it on single points at a charge of −2, each with its own elements. That is because VASP's PAW files here are lighter. At a charge of +3 the shifted energy still lies about 0.24 eV above our DFT code's."}, "values": {"host_band_gap_in_HSE06_eV": 5.38, "stable_charges": [1, -1, -2, -3], "further_charges_may_be_stable": true, "transition_levels": [{"charges": "+1/-1", "above_valence_band_eV": 1.14, "below_conduction_band_eV": 4.24}, {"charges": "-1/-2", "above_valence_band_eV": 1.91, "below_conduction_band_eV": 3.47}, {"charges": "-2/-3", "above_valence_band_eV": 3.99, "below_conduction_band_eV": 1.39}], "formation_energy_with_fermi_level_at_valence_band_top_eV": {"+1": 2.21, "0": 3.71, "-1": 4.49, "-2": 6.41, "-3": 10.39}, "formation_energy_with_fermi_level_in_mid_gap_eV": 1.03, "growth_for_these_energies": {"favours_the_defect": "most", "chemical_potentials_from_elements_at_0_K_eV": {"Cu": -0.47, "Hf": -9.21}, "in_equilibrium_with": ["O₂ gas at 1000 K and 1 bar", "solid CuO from the Materials Project", "solid HfO₂ from the Materials Project"]}, "unpaired_electrons": {"+1": 0, "-1": null, "-2": 1, "-3": 0}, "capture_of_a_carrier": {"charge_before": -1, "captures": "electron", "zero_phonon_line_eV": 3.47, "relaxation_energy_eV": 0.94, "mean_phonon_energy_meV": null, "huang_rhys_factor": null, "classical_barrier_to_nonradiative_capture_eV": null, "emission_peak_if_radiative_eV": 2.53, "emission_width_at_300_K_eV": null}}, "bader_charges": {"method": "Bader's partition of r²SCAN's density in our DFT code, on VASP's structures and spins, in units of e. They are usually much smaller than formal charges.", "by_the_cell's_charge": {"+3": {"guest": 1.36, "atom_that_it_replaces": 2.73, "nearest_neighbours": [{"element": "O", "count": 4, "in_the_perfect_crystal": -1.35}]}, "+1": {"guest": 1.34, "atom_that_it_replaces": 2.73, "nearest_neighbours": [{"element": "O", "count": 4, "mean_charge": -1.2, "in_the_perfect_crystal": -1.35}]}, "−1": {"guest": 1.46, "atom_that_it_replaces": 2.73, "nearest_neighbours": [{"element": "O", "count": 6, "mean_charge": -1.26, "in_the_perfect_crystal": -1.35}]}, "−2": {"guest": 1.21, "atom_that_it_replaces": 2.73, "nearest_neighbours": [{"element": "O", "count": 4, "mean_charge": -1.3, "in_the_perfect_crystal": -1.35}]}, "−3": {"guest": 0.79, "atom_that_it_replaces": 2.73, "nearest_neighbours": [{"element": "O", "count": 3, "mean_charge": -1.3, "in_the_perfect_crystal": -1.34}]}}}, "second_code": {"method": "Our DFT code repeated the stable states in r²SCAN as single points on VASP's structures and spins, with its own PAW files and its own energies of the elements. It then searched each for a lower electronic state, with the spin free and the atoms held. The structures, the band edges, any change in a larger supercell and any hydrogen-like estimate are taken from the first calculation, so those aren't checked.", "levels_above_valence_band": {"(+1/−1)": {"VASP_eV": 1.14, "dft_eV": 1.19, "difference_as_percent_of_the_gap": 0.8}, "(−1/−2)": {"VASP_eV": 1.91, "dft_eV": 1.95, "difference_as_percent_of_the_gap": 0.7}, "(−2/−3)": {"VASP_eV": 3.99, "dft_eV": 4.07, "difference_as_percent_of_the_gap": 1.5}}, "formation_energy_from_the_elements_in_mid_gap": {"VASP_eV": 10.01, "dft_eV": 9.77, "difference_as_percent": -2.5}, "search_by_charge": {"+3": "It found no state more than 0.05 eV lower.", "+1": "It found no state more than 0.05 eV lower.", "−1": "It found no state more than 0.05 eV lower.", "−2": "It found no state more than 0.05 eV lower.", "−3": "It found no state more than 0.05 eV lower."}}, "g0w0": {"method": "Our DFT code ran G₀W₀ from r²SCAN, without spin–orbit coupling, on the host's own cell, with a k-mesh of 3×3×3, and on the defect's closed shells, with the supercell's 72 sites and one k-point. A closed shell's quasiparticle gives the level with the atoms held, and our own code corrects that for the cell's size, taking its charge as a point. VASP's energy of the relaxation that follows is added where an electron leaves, and subtracted where one arrives. A level that takes several electrons at once is the mean of its steps. These levels weren't converged in the cell's size or checked against measurements, and a d or f level can depend strongly on the functional from which G₀W₀ starts.", "host's_gap_eV": 5.74, "levels": {"(−2/−3)": {"r²SCAN's_level_as_percent_of_HSE06's_gap": 74, "G₀W₀'s_level_above_its_valence_band_eV": 4.74, "as_percent_of_its_gap": 83, "steps": [{"from_charge": -3, "to_charge": -2, "G₀W₀'s_level_with_the_atoms_held_eV": 3.63, "r²SCAN's_relaxation_energy_eV": 1.06, "change_in_a_larger_supercell_eV": 0.05}]}}}}, "HSE06": {"method": {"name": "HSE06 supercell at one k-point, with the atoms relaxed from where r²SCAN left them after a search in PBEsol, and also from where the other hybrid did, and corrected for its size, with r²SCAN's changes of energy in a larger supercell of 144 atoms", "program": "Our DFT code, after the semilocal runs in VASP 6.6.1, with our own scripts for the search, the relaxations and the size correction", "known_error": "As it's run here, against 45 measured levels of 3d metals on a site (19 in Si or Ge), this method was 0.18 eV off on average, or 16% of the gap (101% at worst), where guessing mid-gap is 24% off. Any that it didn't find in the gap (7) count as at its edge. That missed our pass mark, since it often mistook the change from one guest to another. As it's run here, 30 levels of 3d metals were 0.18 eV from measured ones on average, or 21% of their mean depth. Any that it didn't find in the gap (5) count as at its edge. The tests of the method as it's run here weren't blind: the calculation, and our rules for which values count, were refined after results on those cases had been seen, though nothing was fitted to them."}, "values": {"host_band_gap_eV": 5.45, "stable_charges": [1, -1, -2, -3], "further_charges_may_be_stable": true, "transition_levels": [{"charges": "+1/-1", "above_valence_band_eV": 1.35, "below_conduction_band_eV": 4.1}, {"charges": "-1/-2", "above_valence_band_eV": 1.41, "below_conduction_band_eV": 4.04}, {"charges": "-2/-3", "above_valence_band_eV": 4.25, "below_conduction_band_eV": 1.2}], "capture_of_a_carrier": {"charge_before": -1, "captures": "electron", "zero_phonon_line_eV": 4.04, "relaxation_energy_eV": 1.17, "mean_phonon_energy_meV": null, "huang_rhys_factor": null, "classical_barrier_to_nonradiative_capture_eV": null, "emission_peak_if_radiative_eV": 2.87, "emission_width_at_300_K_eV": null}}}, "DD-RSH-CAM": {"method": {"name": "DD-RSH-CAM supercell at one k-point, with the atoms relaxed from where r²SCAN left them after a search in PBEsol, and also from where the other hybrid did, and corrected for its size, with r²SCAN's changes of energy in a larger supercell of 144 atoms", "program": "Our DFT code, after the semilocal runs in VASP 6.6.1, with our own scripts for the search, the relaxations and the size correction", "known_error": "As it's run here, against 42 measured levels of 3d metals on a site (19 in Si or Ge), this method was 0.23 eV off on average, or 19% of the gap (89% at worst), where guessing mid-gap is 24% off. Any that it didn't find in the gap (7) count as at its edge. That missed our pass mark, since it often mistook the change from one guest to another. It gave no value for 3 more. As it's run here, 27 levels of 3d metals were 0.44 eV from measured ones on average, or 51% of their mean depth. We count that as a miss. Any that it didn't find in the gap (7) count as at its edge. It gave no value for 3 more, which may be the harder ones. The tests of the method as it's run here weren't blind: the calculation, and our rules for which values count, were refined after results on those cases had been seen, though nothing was fitted to them."}, "values": {"host_band_gap_eV": 6.53, "stable_charges": [1, -2, -3], "further_charges_may_be_stable": true, "transition_levels": [{"charges": "+1/-2", "above_valence_band_eV": 1.76, "below_conduction_band_eV": 4.77}, {"charges": "-2/-3", "above_valence_band_eV": 5.72, "below_conduction_band_eV": 0.8}]}}}, "formation_energy_from_the_elements_in_mid_gap": {"about": "The guest comes from its element at 0 K, and any atom that it replaces returns to its own, so no compound limits their chemical potentials. The Fermi level is in the middle of HSE06's gap, and each method has its own lowest charge there. The elements have r²SCAN's structures and magnetic orders in each method, but for weak moments and moves worth under 0.05 eV, and any change that r²SCAN found in a larger supercell is added in each. Unless it's noted otherwise, the r²SCAN and rev-vdW-DF2 values are VASP's, shifted by our DFT code's difference from it on single points in r²SCAN. The HSE06 value comes from the same code and supercells as its levels, with no dispersion forces. The rev-vdW-DF2 value comes from single points in VASP on r²SCAN's structures and spins, at each charge within 0.5 eV of the lowest in r²SCAN. HSE06's and rev-vdW-DF2's formation energies haven't been checked against measurements. HSE06's value rests on elemental Hf, and a hybrid is poorly suited to a metal with partly filled d bands. The shift of VASP's values is 0.25 eV downwards.", "r²SCAN": {"program": "VASP, shifted towards our DFT code", "charge": -2, "energy_eV": 9.77}, "HSE06": {"program": "our DFT code", "charge": -2, "energy_eV": 9.48, "by_charge_with_fermi_level_at_valence_band_top_eV": {"+1": 10.83, "−1": 13.53, "−2": 14.93, "−3": 19.18}}, "rev-vdW-DF2": {"program": "VASP, shifted towards our DFT code", "charge": -2, "energy_eV": 9.43}, "agreement": {"on_the_sign": "they agree", "spread_eV": 0.34, "spread_as_percent_of_the_mean_size": 4}}, "explaining_quantities": {"about": "These are for the first supercell, and the charges that came out stable, except those whose energy is only an estimate. Each functional relaxes from the last one's structure, and stops once it's predicted to gain under 8 meV more (16 in r²SCAN, after its first step), so distances may be a few hundredths of an Å off its own minimum, or still the last one's. One k-point can split bonds that should be equal, by as much as 6% for a soft centre in a narrow gap, and so a splitting of that size doesn't show a real distortion. A guest's move off its site may be false too. Orbitals are Kohn–Sham ones at the supercell's one k-point, which misses the band edges, and count from that functional's own valence-band top with no correction for the cell's charge, so they aren't transition levels. The nearest atoms needn't all be bonded.", "host_band_edges_on_r²SCAN's_structure_with_the_mean_potentials_aligned": {"r²SCAN": {"valence_band_top_eV": 0.0, "conduction_band_bottom_eV": 4.29}, "HSE06": {"valence_band_top_eV": -0.7, "conduction_band_bottom_eV": 4.68}}, "host_static_permittivity_in_r²SCAN_principal_values": [15.5, 19.6, 21.4], "r²SCAN": {"moments_and_shares": "within VASP's atomic spheres", "nearest_atoms_of_the_replaced_atom_Å": {"O": [2.04, 2.05, 2.13, 2.14, 2.15, 2.23, 2.25]}, "by_charge": {"+3": {"is_settled": false, "nearest_atoms_Å": {"O": [1.82, 1.83, 1.85, 1.87, 2.48, 2.54], "Zr": [2.99]}, "guest_off_its_site_Å": 0.64, "largest_move_of_a_host_atom_Å": 1.23, "the_cell's_moment_μB": 0, "highest_filled_orbital": {"eV": -0.02, "percent_on_the_guest": 13}, "lowest_empty_orbital": {"eV": 1.21, "percent_on_the_guest": 47}}, "+1": {"nearest_atoms_Å": {"O": [1.82, 1.86, 1.88, 1.91, 2.93, 2.95], "Zr": [2.99]}, "guest_off_its_site_Å": 0.76, "largest_move_of_a_host_atom_Å": 0.96, "the_cell's_moment_μB": 0, "highest_filled_orbital": {"eV": 0.01, "percent_on_the_guest": 5}, "lowest_empty_orbital": {"eV": 1.27, "percent_on_the_guest": 47}}, "-1": {"is_settled": false, "no_atom_moved_in_this_functional": true, "nearest_atoms_Å": {"O": [1.94, 2.0, 2.06, 2.12, 2.16, 2.22, 2.8]}, "guest_off_its_site_Å": 0.26, "largest_move_of_a_host_atom_Å": 0.3, "the_cell's_moment_μB": 2, "moment_on_the_guest_μB": 0.93, "highest_filled_orbital": {"eV": 0.01, "percent_on_the_guest": 0}, "lowest_empty_orbital": {"eV": 1.06, "percent_on_the_guest": 54}}, "-2": {"no_atom_moved_in_this_functional": true, "nearest_atoms_Å": {"O": [1.9, 1.94, 1.94, 2.09, 2.86, 2.9, 2.99]}, "guest_off_its_site_Å": 0.71, "largest_move_of_a_host_atom_Å": 0.25, "the_cell's_moment_μB": 1, "moment_on_the_guest_μB": 0.65, "highest_filled_orbital": {"eV": 0.69, "percent_on_the_guest": 41}, "lowest_empty_orbital": {"eV": 2.53, "percent_on_the_guest": 68}}, "-3": {"nearest_atoms_Å": {"O": [1.92, 1.94, 1.96, 2.55, 2.94, 2.98], "Zr": [2.98]}, "guest_off_its_site_Å": 0.91, "largest_move_of_a_host_atom_Å": 0.3, "the_cell's_moment_μB": 0, "highest_filled_orbital": {"eV": 2.89, "percent_on_the_guest": 80}, "lowest_empty_orbital": {"eV": 4.54, "percent_on_the_guest": 1}}}}, "HSE06": {"moments_and_shares": "Hirshfeld's and Voronoi's, in our DFT code", "nearest_atoms_of_the_replaced_atom_Å": {"O": [2.05, 2.06, 2.14, 2.14, 2.16, 2.24, 2.25]}, "by_charge": {"+3": {"is_settled": false, "nearest_atoms_Å": {"O": [1.8, 1.81, 1.83, 1.85, 2.48, 2.57], "Zr": [2.99]}, "guest_off_its_site_Å": 0.65, "largest_move_of_a_host_atom_Å": 1.23, "the_cell's_moment_μB": 0, "highest_filled_orbital": {"eV": -0.03, "percent_on_the_guest": 4}, "lowest_empty_orbital": {"eV": 2.63, "percent_on_the_guest": 46}}, "+1": {"nearest_atoms_Å": {"O": [1.79, 1.85, 1.86, 1.88, 2.95, 2.97], "Zr": [2.98]}, "guest_off_its_site_Å": 0.77, "largest_move_of_a_host_atom_Å": 0.98, "the_cell's_moment_μB": 0, "highest_filled_orbital": {"eV": -0.02, "percent_on_the_guest": 1}, "lowest_empty_orbital": {"eV": 2.66, "percent_on_the_guest": 45}}, "-1": {"nearest_atoms_Å": {"O": [1.92, 1.95, 2.03, 2.11, 2.15, 2.24, 2.8]}, "guest_off_its_site_Å": 0.27, "largest_move_of_a_host_atom_Å": 0.28, "the_cell's_moment_μB": 2, "moment_on_the_guest_μB": 1.05, "highest_filled_orbital": {"eV": 0.02, "percent_on_the_guest": 0}, "lowest_empty_orbital": {"eV": 2.42, "percent_on_the_guest": 51}}, "-2": {"nearest_atoms_Å": {"O": [1.9, 1.94, 1.95, 2.09, 2.83, 2.89, 2.97]}, "guest_off_its_site_Å": 0.68, "largest_move_of_a_host_atom_Å": 0.24, "the_cell's_moment_μB": 1, "moment_on_the_guest_μB": 0.74, "highest_filled_orbital": {"eV": 0.24, "percent_on_the_guest": 20}, "lowest_empty_orbital": {"eV": 4.47, "percent_on_the_guest": 67}}, "-3": {"nearest_atoms_Å": {"O": [1.93, 1.97, 1.98, 2.55, 2.94, 2.96], "Zr": [3.0]}, "guest_off_its_site_Å": 0.89, "largest_move_of_a_host_atom_Å": 0.29, "the_cell's_moment_μB": 0, "highest_filled_orbital": {"eV": 2.71, "percent_on_the_guest": 72}, "lowest_empty_orbital": {"eV": 5.71, "percent_on_the_guest": 0}}}}, "DD-RSH-CAM": {"moments_and_shares": "Hirshfeld's and Voronoi's, in our DFT code", "nearest_atoms_of_the_replaced_atom_Å": {"O": [2.05, 2.06, 2.13, 2.14, 2.15, 2.26, 2.26]}, "by_charge": {"+3": {"is_settled": false, "nearest_atoms_Å": {"O": [1.83, 1.83, 1.85, 1.87, 2.48, 2.55], "Zr": [3.01]}, "guest_off_its_site_Å": 0.64, "largest_move_of_a_host_atom_Å": 1.24, "the_cell's_moment_μB": 0, "moment_on_the_guest_μB": -0.53, "highest_filled_orbital": {"eV": -0.06, "percent_on_the_guest": 1}, "lowest_empty_orbital": {"eV": 2.55, "percent_on_the_guest": 25}}, "-2": {"nearest_atoms_Å": {"O": [1.91, 1.94, 1.96, 2.11, 2.77, 2.88, 2.93]}, "guest_off_its_site_Å": 0.64, "largest_move_of_a_host_atom_Å": 0.24, "the_cell's_moment_μB": 1, "moment_on_the_guest_μB": 0.86, "highest_filled_orbital": {"eV": 0.04, "percent_on_the_guest": 0}, "lowest_empty_orbital": {"eV": 6.78, "percent_on_the_guest": 0}}, "-3": {"nearest_atoms_Å": {"O": [2.05, 2.12, 2.15, 2.49, 2.5, 2.55, 2.67]}, "guest_off_its_site_Å": 0.31, "largest_move_of_a_host_atom_Å": 0.22, "the_cell's_moment_μB": 0, "highest_filled_orbital": {"eV": 2.2, "percent_on_the_guest": 74}, "lowest_empty_orbital": {"eV": 6.79, "percent_on_the_guest": 0}}}}}, "structure": {"host": {"relaxed_in": "r²SCAN", "relaxed_by": "our DFT code", "cell": {"a": 5.133, "b": 5.204, "c": 5.312, "alpha": 89.89, "beta": 80.57, "gamma": 89.85}, "sites": [["Hf", "2i", 0.2229, 0.4587, 0.2084], ["Zr", "2i", 0.2246, 0.0427, 0.7095], ["O", "2i", 0.0505, 0.7554, 0.9784], ["O", "2i", 0.052, 0.7403, 0.4782], ["O", "2i", 0.4289, 0.167, 0.3435], ["O", "2i", 0.4318, 0.3345, 0.8447]], "starting_structure": "an ordered model of a disordered alloy, made by putting other elements into a structure from the Materials Project or the Crystallography Open Database and relaxing it with the learned potential PET-OMat"}, "defect_in_r²SCAN": {"supercell_vectors_Å": [[-6.006, 5.199, -5.218], [-6.042, -5.209, -5.214], [-3.35, 0.023, 10.493]], "the_16_nearest_atoms_from_the_guest_by_charge_Å": {"+3, not settled": [["O", 0.7, 0.92, -1.41], ["O", -1.08, -0.96, 1.13], ["O", 1.11, -1.47, -0.02], ["O", -0.66, 1.52, 0.86], ["O", -0.54, 1.6, -1.82], ["O", -1.5, -1.1, -1.72], ["Zr", 0.54, -2.13, 2.03], ["Hf", -1.72, 0.55, 2.54], ["O", 1.72, -0.58, 2.71], ["O", 2.2, 1.91, 1.52], ["Zr", -2.15, -2.5, -0.21], ["Zr", -2.15, 2.72, -0.13], ["O", -3.2, 1.19, -0.98], ["O", 0.63, -0.42, -3.66], ["Zr", 0.54, 3.11, 1.99], ["Hf", -2.53, 0.45, -2.8]], "+1": [["O", 0.82, -1.62, -0.11], ["O", -0.89, 1.46, 0.73], ["O", 1.35, 0.85, -0.99], ["O", -1.31, -0.99, 0.98], ["O", -1.93, -1.25, -1.82], ["O", -1.48, 1.59, -1.99], ["Zr", 0.19, -2.26, 1.94], ["O", 1.35, -0.7, 2.63], ["O", 1.89, 1.87, 1.59], ["Hf", -2.05, 0.41, 2.44], ["Zr", -2.47, 2.5, -0.32], ["Zr", 0.18, 3.02, 1.94], ["Zr", 2.55, 2.53, -0.31], ["O", 0.32, -0.62, -3.55], ["Zr", -2.49, -2.61, -0.29], ["Hf", 2.21, 0.39, -2.94]], "-1, not settled": [["O", 1.67, 0.98, -0.1], ["O", 0.68, -0.75, -1.72], ["O", 0.99, -1.56, 0.91], ["O", -1.18, 1.45, -1.0], ["O", -1.66, -1.17, -0.75], ["O", -0.75, 1.29, 1.65], ["O", -1.4, -1.28, 2.06], ["Hf", 2.4, 0.34, -1.97], ["Zr", -0.56, -2.25, -2.36], ["Hf", -2.76, 0.34, -1.95], ["Zr", -2.28, 2.44, 0.67], ["O", 1.2, 1.84, -2.69], ["Zr", -2.29, -2.64, 0.68], ["Zr", 0.31, -2.2, 2.83], ["O", -3.54, 1.01, -0.08], ["O", 3.47, -1.2, -0.76]], "-2": [["O", 0.87, -1.68, 0.07], ["O", -0.96, 1.45, 0.85], ["O", 1.47, 0.93, -0.86], ["O", -1.44, -1.1, 1.05], ["O", 0.45, -0.76, -2.72], ["O", -1.52, 1.58, -1.9], ["O", -2.07, -1.29, -1.73], ["Zr", 0.17, -2.25, 1.99], ["O", 1.35, -0.7, 2.71], ["O", 1.89, 1.88, 1.73], ["Hf", -2.07, 0.36, 2.44], ["Hf", 2.08, 0.31, -2.77], ["Zr", -2.5, 2.49, -0.22], ["Zr", 0.15, 2.98, 2.0], ["Zr", 2.6, 2.49, -0.21], ["Zr", -2.49, -2.62, -0.22]], "-3": [["O", 0.64, -1.81, -0.01], ["O", -1.2, 1.3, 0.8], ["O", 1.35, 0.94, -1.07], ["O", -1.84, -1.39, 1.09], ["O", 1.7, 1.76, 1.63], ["O", 0.28, -0.89, -2.83], ["Zr", -0.06, -2.33, 1.86], ["O", 1.18, -0.85, 2.64], ["O", -1.74, 1.46, -2.0], ["O", -2.28, -1.41, -1.83], ["Hf", -2.27, 0.21, 2.33], ["Zr", -0.05, 2.83, 1.9], ["Zr", 2.44, 2.39, -0.32], ["Hf", 1.9, 0.21, -2.88], ["O", 0.67, 3.47, -0.02], ["Zr", -2.69, 2.34, -0.29]]}}}, "notes": {"on all the methods": ["Charges from +3 to −3 were calculated, in a supercell of 72 atoms whose images lie 9.5 Å apart. There, at one mean-value k-point, away from Γ, VASP relaxed 192 defect structures with PBEsol, and then, with r²SCAN, the best at each charge that the defect held. A relaxation stops, often at its first step in the second functional, once it is predicted to gain under 4 meV more in the first or 8 meV in the second (16 after its first step), and that gain is counted. One that runs out of steps may have up to 50 meV left. The size correction (after Kumagai and Oba) uses a static permittivity of 16 to 21 by axis. Of the structures in PBEsol, 84 began from random distortions, at charges of +3, +2, +1, 0, −1, −2 and −3, and 19 of these came to no usable end. Where PBEsol left other forms near the best there, the lowest few were relaxed in r²SCAN too. Last, 15 in PBEsol began from the best structure of a nearby charge. That stage, with its finds carried to nearby charges, lowered the first supercell's own state by 0.40 eV at +1. Since the first supercell's size can decide between close structures, two more of them, at a charge of −3, were relaxed in r²SCAN in a larger one too. No clearly lower state came of that.", "Only the nearest neighbours are listed, so longer bonds may be left out.", "Every value leaves out spin–orbit coupling, which in r²SCAN hardly changes the host's gap.", "The host was relaxed with its symmetry kept. On a coarser k-mesh that both codes took, VASP's gap with the supercell's PAW files differs from our DFT code's in HSE06 by −0.027 eV (−0.5%), and in DD-RSH-CAM by −0.047 eV (−0.7%). The conduction-band bottom is set by our DFT code's gap, so depths below it from VASP's cells would change by as much against VASP's own.", "DD-RSH-CAM's share of exact exchange comes from the electronic permittivity in r²SCAN, and wasn't made self-consistent. Fitted to the screening in the random-phase approximation on r²SCAN's bands, its inverse range is 1.49 Å⁻¹.", "The search can still miss a lower structure. In 91 settled defects of a random sample, twelve further random starting structures at each charge that they held lowered the least energy at some Fermi level by over 0.1 eV in 11, in r²SCAN's first supercell. The median of those falls was 0.4 eV (17% of the gap), and the largest 1.9 eV. Counting unstable charges too, 27 of 424 states fell by over 0.1 eV. This record's values include no such further random structures.", "At a charge of +1, the stage with random starts replaced the search's earlier state, for a gain of under 0.5 eV. That earlier state didn't go on to any larger supercell or hybrid, where it could be the lower. ", "To scale any error here, 0.1 eV is 1.9% of this crystal's gap in HSE06. The tests and other runs of ours that the methods' notes cite mostly used earlier builds of the programs."], "on r²SCAN": ["Aligned by the mean electrostatic potential, HSE06's valence-band top lies 0.70 eV below r²SCAN's, and its conduction-band bottom 0.39 eV above r²SCAN's, whose gap is 4.29 eV with the supercell's settings. Unless it is said below, a deep level stays put while those edges move, so its depth changes by that edge's shift.", "With r²SCAN, VASP also relaxed the states that are stable or nearly so in a larger supercell, of 144 atoms whose images lie 12.4 Å apart, and corrected them likewise. That changed their energies by +0.29 eV at +3, +0.16 eV at +2, +0.05 eV at +1, +0.05 eV at 0, +0.04 eV at −1, +0.02 eV at −2 and +0.07 eV at −3. The results include those changes, while the structures and the relaxation that follows a capture are the first cell's. Any other charge takes the change of the nearest one that was repeated. Counting from the valence-band top, the first cell alone gave (+3/+1) at 0.48 eV; (+1/−1) at 1.15 eV; (−1/−2) at 1.93 eV; (−2/−3) at 3.93 eV. Not all of that is settled. A still larger cell might move (+3/+1) by up to as much again, either way.", "The level (+1/−1) takes more than one electron at once (negative U), and there the charge 0 lies 0.35 eV higher.", "At a charge of −2, with one unpaired electron and 66% of the atoms' spin on one Cu, it has 4 O at 1.90 to 2.09 Å, where Hf had 7 O at 2.04 to 2.25 Å (of which 3 O are now 2.86 to 2.99 Å away), and lies 0.7 Å off the site. At a charge of −1, with two unpaired electrons and 48% of the atoms' spin on one Cu, it has 6 O at 1.94 to 2.22 Å, where Hf had 7 O at 2.04 to 2.25 Å (of which 1 O is now 2.80 Å away), and lies 0.3 Å off the site.", "At a charge of −1 the defect can capture an electron from the conduction-band bottom, which frees 3.47 eV. The atoms then move, by 7.9 amu^½ Å in mass-weighted distance, and give 0.94 eV to phonons, so the emission peaks at 2.53 eV. Of that relaxation, 0.29 eV is the correction for the cell's size, mostly for the ions' polarisation beyond it. The motion and its forces are only those within the cell. Any error in HSE06's gap passes into these energies. So this capture's relaxation probably includes a step from one well to another, which one pair of parabolas doesn't describe, and no phonon energy, Huang–Rhys factor, barrier or width is given. This isn't the light of a transition within Cu's own d or f shells, which wasn't calculated. The electron is taken from its band's edge, though by this method it first traps itself in this crystal, by 0.17 eV, which would lower the zero-phonon line by as much. In our tests of an earlier version of this method in GaN, emission peaks were 0.15 to 0.9 eV too low, or 4 to 26% of its gap.", "Where Cu has a partly filled d or f shell, its levels are less sure, since r²SCAN misplaces such a shell. The spin isn't settled, since in the first supercell, with no unpaired electrons the charge of −1 lies only about 0.07 eV higher than with two.", "At a charge of +3, some of the holes are in a bond between the host's own O atoms. In r²SCAN the lowest such bond that we found in the perfect crystal, calculated likewise, has its own level (+2/0) 0.42 eV above the valence-band top. The defect's state in r²SCAN lies 0.12 eV higher than it would with such holes in such bonds far away, so they are taken as the host's, and that method counts no charge from +3 up. Whether a charge more positive than +1 is stable isn't known, since that turns on an energy that this method can't give.", "These numbers aren't settled, and are only for information. With the Fermi level at the valence-band top, the formation energy came out at 1.49 eV at a charge of +3 and 2.00 eV at +2. Counted from the valence-band top, the runs put the level (+3/+1) at 0.36 eV.", "O₂ is taken as no richer than at 1000 K and 1 bar, and all else is at 0 K. With the Fermi level less than 2.18 eV below the conduction-band bottom its energy is below zero, so it would form until it had pushed the Fermi level back.", "HSE06 often makes so wide a gap too narrow, by a few tenths of an eV or, in the widest, by over 2 eV, so levels may lie further from one edge or both than is given, and one just inside the true gap may be missed. The edges' error also passes into the formation energies of charged states, and of those with a shallow or localised carrier.", "The chemical potentials rest on energies at 0 K in r²SCAN, by our DFT code, of the elements, the host and any competing phases, each relaxed within its symmetry and searched for lower magnetic states in small cells. Those phases were picked from lists of known and predicted crystals by earlier calculations and learned potentials' estimates, so one may have been missed. Unmeasured cells that seem to be only the host with a little of the guest weren't counted."], "on HSE06": ["Our DFT code then relaxed the perfect cell and eleven of the defect's structures in HSE06, on the same lattice. The perfect cell's atoms moved by up to 0.02 Å, which gained 0.10 eV, and the defect's structures were given the same moves beforehand. The valence-band top and the gap of 5.45 eV are HSE06's by our DFT code for the crystal's own cell, whose atoms were relaxed likewise, but on a k-mesh and with its symmetry kept. That widened the gap by 0.07 eV.", "At a charge of +3, some of the holes are in a bond between the host's own O atoms. In HSE06 the lowest such bond that we found in the perfect crystal, calculated likewise, has its own level (+2/0) 0.58 eV above the valence-band top. The defect's state in HSE06 lies 0.11 eV higher than it would with such holes in such bonds far away, so they are taken as the host's, and that method counts no charge from +3 up. Whether a charge more positive than +1 is stable isn't known.", "At each structure's end our DFT code searched for a lower electronic state, with the net spin free. The atoms were held in that search, so it can miss a state that is lower only once they have moved. For the states that count it found none more than 0.03 eV lower.", "At a charge of +3 the defect was also relaxed from the structure and spin that it has in DD-RSH-CAM, which gave no clearly lower state that it holds tightly. At a charge of +1 the defect was also relaxed from the structure and spin that it has in DD-RSH-CAM, which gave no clearly lower state that it holds tightly. At a charge of −3 the defect was also relaxed from the structure and spin that it has in DD-RSH-CAM, which gave no clearly lower state that it holds tightly.", "With r²SCAN, VASP also relaxed the states that are stable or nearly so in a larger supercell, of 144 atoms whose images lie 12.4 Å apart, and corrected them likewise. That changed their energies by +0.29 eV at +3, +0.16 eV at +2, +0.05 eV at +1, +0.05 eV at 0, +0.04 eV at −1, +0.02 eV at −2 and +0.07 eV at −3. HSE06 wasn't run in that cell, and its energies at those charges are given the same changes. A still larger cell might move a level by up to as much again, either way. Any other charge takes the change of the nearest one that was repeated.", "As the Fermi level rises through the gap, the defect's charge seems to go from +3 to +1, then −1, then −2, then −3. (+3/+1) isn't settled, and came out 0.53 eV above the valence-band top and 4.92 eV below the conduction-band bottom. It takes more than one electron at once (negative U), and there the charge +2 lies 0.35 eV higher. (+1/−1) lies 1.35 eV above the valence-band top and 4.10 eV below the conduction-band bottom.", "Counting from the valence-band top, the study from r²SCAN's energies, in HSE06's gap of 5.38 eV on r²SCAN's structure, has (+3/+1) at 0.36 eV; (+1/−1) at 1.14 eV; (−1/−2) at 1.91 eV; (−2/−3) at 3.99 eV. Not all of that study's levels are settled.", "At a charge of −3, it has 3 O at 1.93 to 1.98 Å, where Hf had 7 O at 2.05 to 2.25 Å (of which 4 O are now 2.55 to 3.23 Å away), and lies 0.9 Å off the site. At a charge of −2, with one unpaired electron and 73% of the atoms' spin on one Cu, it has 4 O at 1.90 to 2.09 Å, where Hf had 7 O at 2.05 to 2.25 Å (of which 3 O are now 2.83 to 2.97 Å away), and lies 0.7 Å off the site. At a charge of +1, it has 4 O at 1.79 to 1.88 Å, where Hf had 7 O at 2.05 to 2.25 Å (of which 3 O are now 2.95 to 3.64 Å away), and lies 0.8 Å off the site, and one O atom has moved 1.0 Å away from the defect's site, and two O have formed a bond of 1.46 Å. At a charge of +3, it has 4 O at 1.80 to 1.85 Å, where Hf had 7 O at 2.05 to 2.25 Å (of which 3 O are now 2.48 to 3.76 Å away), and lies 0.6 Å off the site, and 2 O atoms have moved 1.2 Å off their sites, and two O have formed a bond of 1.44 Å.", "The defect's own relaxation in HSE06 gained 0.09 eV at +3, 0.24 eV at +2, 0.05 eV at +1, 0.07 eV at 0, 0.03 eV at −1, 0.01 eV at −2 and 0.02 eV at −3.", "At a charge of −1 the defect can capture an electron from the conduction-band bottom, which frees 4.04 eV. The atoms then move, by 7.9 amu^½ Å in mass-weighted distance, and give 1.17 eV to phonons, so the emission peaks at 2.87 eV. Of that relaxation, 0.34 eV is the correction for the cell's size, mostly for the ions' polarisation beyond it. The motion and its forces are only those within the cell. Any error in HSE06's gap passes into these energies. So this capture's relaxation probably includes a step from one well to another, which one pair of parabolas doesn't describe, and no phonon energy, Huang–Rhys factor, barrier or width is given. This isn't the light of a transition within Cu's own d or f shells, which wasn't calculated. This hybrid's light, as it's calculated here, wasn't checked against measurement.", "Where Cu has a partly filled d or f shell, its levels are less sure, since its starting structures and spins come from semilocal functionals, and a hybrid too can misplace such a shell.", "HSE06 often makes so wide a gap too narrow, by a few tenths of an eV or, in the widest, by over 2 eV, so levels may lie further from one edge or both than is given, and one just inside the true gap may be missed.", "No charge more positive than +3 was calculated, though it may reach one, so a level may be missing, and the formation energy too high."], "on DD-RSH-CAM": ["Our DFT code then relaxed the perfect cell and eleven of the defect's structures in DD-RSH-CAM, on the same lattice. The perfect cell's atoms moved by up to 0.06 Å, which gained 0.20 eV, and the defect's structures were given the same moves beforehand. The valence-band top and the gap of 6.53 eV are DD-RSH-CAM's by our DFT code for the crystal's own cell, whose atoms were relaxed likewise, but on a k-mesh and with its symmetry kept. That widened the gap by 0.14 eV. DD-RSH-CAM's share of exact exchange falls from 100% at short range to 21% at long range, which is the inverse of the crystal's electronic permittivity, and is half way between at 0.3 Å. Where a band edge is made of d levels whose shell isn't full, DD-RSH-CAM's gap can be far too wide: by 1 to 3 eV in the monoxides from MnO to NiO (Liu et al., 2020, J. Phys.: Condens. Matter 32, 015502). In our tests it is 0.7 eV too wide in TiO₂, whose shell is empty, and in LiCoO₂, whose cobalt has no moment, it is 6.5 eV where HSE06 gives 4.2.", "At a charge of +3, some of the holes are in a bond between the host's own O atoms. In DD-RSH-CAM the lowest such bond that we found in the perfect crystal, calculated likewise, has its own level (+2/0) 1.29 eV above the valence-band top. The defect's state in DD-RSH-CAM lies 0.13 eV higher than it would with such holes in such bonds far away, so they are taken as the host's, and that method counts no charge from +3 up. Whether a charge more positive than +1 is stable isn't known.", "At each structure's end our DFT code searched for a lower electronic state, with the net spin free. The atoms were held in that search, so it can miss a state that is lower only once they have moved. At a charge of +3 the state that counts is that search's, with opposed moments and no net spin, and lies 0.06 eV below the state with no net spin from which the search began, which is part of its gain on relaxing. At a charge of +1 the state that counts is that search's, with opposed moments and no net spin, and lies 0.07 eV below the state with no net spin from which the search began, which is part of its gain on relaxing. At a charge of 0 the state that counts is that search's, with three unpaired electrons, and lies 0.11 eV below the state with one unpaired electron from which the search began, which is part of its gain on relaxing.", "At a charge of +3 the defect was also relaxed from the structure and spin that it has in HSE06, which gave no clearly lower state that it holds tightly. At a charge of +1 the defect was also relaxed from the structure and spin that it has in HSE06, which gave no clearly lower state that it holds tightly. At a charge of −3 the defect was also relaxed from the structure and spin that it has in HSE06, which gave no clearly lower state that it holds tightly.", "With r²SCAN, VASP also relaxed the states that are stable or nearly so in a larger supercell, of 144 atoms whose images lie 12.4 Å apart, and corrected them likewise. That changed their energies by +0.29 eV at +3, +0.16 eV at +2, +0.05 eV at +1, +0.05 eV at 0, +0.04 eV at −1, +0.02 eV at −2 and +0.07 eV at −3. DD-RSH-CAM wasn't run in that cell, and its energies at those charges are given the same changes. A still larger cell might move a level by up to as much again, either way. Any other charge takes the change of the nearest one that was repeated.", "As the Fermi level rises through the gap, the defect's charge seems to go from +3 to +1, then −2, then −3. (+3/+1) isn't settled, and came out 1.22 eV above the valence-band top and 5.30 eV below the conduction-band bottom. It takes more than one electron at once (negative U), and there the charge +2 lies 0.19 eV higher. (+1/−2) lies 1.76 eV above the valence-band top and 4.77 eV below the conduction-band bottom. It takes more than one electron at once (negative U), and there the charge 0 lies 0.55 eV higher and −1 lies 0.09 eV higher. (−2/−3) lies 5.72 eV above the valence-band top and 0.80 eV below the conduction-band bottom.", "Counting from the valence-band top, the study from r²SCAN's energies, in HSE06's gap of 5.4 eV, has (+3/+1) at 0.36 eV; (+1/−1) at 1.14 eV; (−1/−2) at 1.91 eV; (−2/−3) at 3.99 eV. That puts (+3/+1) 5.02 eV, (+1/−1) 4.24 eV, (−1/−2) 3.47 eV and (−2/−3) 1.39 eV below HSE06's conduction-band bottom. Not all of that study's levels are settled.", "At a charge of −3, it has 5 O at 2.05 to 2.50 Å, where Hf had 7 O at 2.05 to 2.26 Å (of which 2 O are now 2.55 to 2.67 Å away), and lies 0.3 Å off the site. At a charge of −2, with one unpaired electron and 85% of the atoms' spin on one Cu, it has 4 O at 1.91 to 2.11 Å, where Hf had 7 O at 2.05 to 2.26 Å (of which 3 O are now 2.77 to 2.93 Å away), and lies 0.6 Å off the site.", "The defect's own relaxation in DD-RSH-CAM gained 0.23 eV at +3, 0.43 eV at +2, 0.19 eV at +1, 0.78 eV at 0, 0.08 eV at −1, 0.04 eV at −2 and 0.16 eV at −3.", "The following capture's numbers are only for information, and aren't settled, since one of its two states isn't counted as stable. At a charge of −1 the defect can capture an electron from the conduction-band bottom, which frees 4.85 eV. The atoms then move, by 7.7 amu^½ Å in mass-weighted distance, and give 1.25 eV to phonons, so the emission peaks at 3.61 eV. Of that relaxation, 0.34 eV is the correction for the cell's size, mostly for the ions' polarisation beyond it. The motion and its forces are only those within the cell. Any error in DD-RSH-CAM's gap passes into these energies. So this capture's relaxation probably includes a step from one well to another, which one pair of parabolas doesn't describe, and no phonon energy, Huang–Rhys factor, barrier or width is given. This capture is at the level (−1/−2), 1.67 eV above the valence-band top and 4.85 eV below the conduction-band bottom. That isn't among the levels above, since the state at a charge of −1 misses being stable by 0.09 eV where it comes nearest. In that state, with two unpaired electrons and 64% of the atoms' spin on one Cu, it has 6 O at 1.90 to 2.26 Å, where Hf had 7 O at 2.05 to 2.26 Å (of which 1 O is now 2.83 Å away), and lies 0.3 Å off the site.", "Where Cu has a partly filled d or f shell, its levels are less sure, since its starting structures and spins come from semilocal functionals, and a hybrid too can misplace such a shell.", "No charge more positive than +3 was calculated, though it may reach one, so a level may be missing, and the formation energy too high."]}, "run_times": ["HSE06 single point, with a search for lower states, in our DFT code, 2 runs (72 atoms): 518 to 827 s each on 8 vCPUs (AMD EPYC).", "HSE06 relaxation, with a search for lower states, in our DFT code, 12 runs (72 atoms): 307 to 4,725 s each on 8 vCPUs (AMD EPYC, Intel Xeon).", "HSE06 band edges of the host in our DFT code (12 atoms): 26 s on 16 vCPUs (AMD EPYC).", "HSE06 relaxation of the host's own cell in our DFT code (12 atoms): 180 s on 8 vCPUs (Intel Xeon).", "HSE06 band edges of the host in our DFT code (12 atoms): 40 s on 8 vCPUs (AMD EPYC).", "DD-RSH-CAM single point, with a search for lower states, in our DFT code, 2 runs (72 atoms): 738 to 2,367 s each on 8 vCPUs (AMD EPYC, Intel Xeon).", "DD-RSH-CAM relaxation, with a search for lower states, in our DFT code, 12 runs (72 atoms): 609 to 10,616 s each on 8 vCPUs (AMD EPYC, Intel Xeon).", "DD-RSH-CAM band edges of the host in our DFT code (12 atoms): 32 s on 16 vCPUs (AMD EPYC).", "DD-RSH-CAM relaxation of the host's own cell in our DFT code (12 atoms): 278 s on 8 vCPUs (Intel Xeon).", "DD-RSH-CAM band edges of the host in our DFT code (12 atoms): 132 s on 8 vCPUs (AMD EPYC).", "HSE06 single point of a reference in our DFT code, 2 runs (1 to 2 atoms): 38 to 61 s each on 8 vCPUs (AMD EPYC).", "r²SCAN single point, with a search for lower states, in our DFT code, 6 runs (72 atoms): 38 to 177 s each on 8 vCPUs (AMD EPYC, Intel Xeon).", "r²SCAN single point of a reference in our DFT code, 2 runs (1 to 2 atoms): 4 to 7 s each on 8 vCPUs (AMD EPYC).", "G₀W₀ of the host in our DFT code (12 atoms): 14 s on 16 vCPUs (AMD EPYC).", "G₀W₀ of a doped supercell in our DFT code, 3 runs (72 atoms): 167 to 309 s each on 16 vCPUs (Intel Xeon)."]}